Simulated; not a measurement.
{"formula": "Mg4In5Bi", "space_group": "Pmmm", "property": "relaxed structure and formation energy", "method": {"name": "r²SCAN", "program": "dft", "known_error": "On alloys and other crystals with few anions or none in our tests, it missed measured formation enthalpies by 0.05 eV per atom and volumes by 1.5% on average. Its competing phases and elements may have used any of our builds. Put on one zero, their energies agreed within 0.13 meV per atom in nine of ten, but about one magnetic run in fifty ended in another state."}, "notes": ["A learned potential took the relaxation's first steps, and DFT finished it. No distortion of lower symmetry was looked for, except any that an order of spins or orbitals brings, so the crystal may be unstable against one.", "The values with spin–orbit coupling rest on a further run, with no atom moved. All the others leave it out.", "The hull is built from a list of measured and predicted phases of these elements, in the same method. Most of those were relaxed by a learned potential and then loosely by DFT, which in a few left the potential's cell as it was.", "Without spin–orbit coupling, which lowers free atoms of Tl, Pb, Bi and Po, the cohesive energy is too high.", "The states at the Fermi level are averaged over about 0.1 eV.", "A label such as Mg1 counts that element's sites, in the structure's order.", "The formation energy is relative to hcp Mg, tetragonal In and rhombohedral Bi.", "Our list of phases has no other structure of this formula, so none was compared."], "caution": "Some of these results are doubtful; see the notes after them.", "values": {"formation_energy_eV_per_atom": -0.061, "energy_above_hull_meV_per_atom": 99, "cohesive_energy_eV_per_atom": 2.17, "band_gap_eV": 0.0, "states_at_fermi_level_per_eV_per_atom": 0.4, "unenhanced_sommerfeld_coefficient_mJ_per_K2_per_mol_of_atoms": 0.94, "density_g_per_cm3": 6.01, "volume_Å3_per_atom": 24.33, "magnetic_order": "none", "formation_energy_with_spin_orbit_eV_per_atom": -0.063, "band_gap_with_spin_orbit_eV": 0.0, "states_at_fermi_level_with_spin_orbit_per_eV_per_atom": 0.39, "dimensions_of_bonding": 3, "is_polar": false, "nearest_neighbours_Å": {"Mg–In": 3.19, "Mg–Mg": 3.19, "Bi–Bi": 3.28}, "neighbours": {"Mg1": "4 Mg (1 at 3.19, 1 at 3.21 and 2 at 3.28 Å) and 8 In (4 at 3.19 and 4 at 3.20 Å) [cuboctahedron]", "Mg2": "8 In (4 at 3.19 and 4 at 3.20 Å), 3 Mg (1 at 3.21 and 2 at 3.28 Å) and 1 Bi at 3.54 Å [cuboctahedron]", "In1": "8 Mg at 3.19 Å and 4 In (2 at 3.20 and 2 at 3.28 Å) [cuboctahedron]", "In2": "8 Mg (4 at 3.19 and 4 at 3.20 Å) and 4 In (2 at 3.20 and 2 at 3.28 Å) [cuboctahedron]", "In3": "4 Mg at 3.20 Å, 3 In (1 at 3.20 and 2 at 3.28 Å) and 4 Bi at 3.37 Å", "Bi": "2 Bi at 3.28 Å, 8 In at 3.37 Å and 2 Mg at 3.54 Å"}, "lowest_mixture_of_other_formulas": [{"formula": "Mg2In5", "space_group": "P4/mbm", "share_of_atoms": 0.5, "formation_energy_eV_per_atom": -0.096, "structure_is_by_analogy": true}, {"formula": "Mg3Bi2", "space_group": "Ia-3", "share_of_atoms": 0.25, "formation_energy_eV_per_atom": -0.324, "structure_is_from": "the Materials Project"}, {"formula": "Mg3In4", "space_group": "Cmmm", "share_of_atoms": 0.25, "formation_energy_eV_per_atom": -0.123, "structure_is_by_analogy": true}], "energy_above_that_mixture_meV_per_atom": 99}, "structure": {"cell": {"a": 3.282, "b": 4.444, "c": 16.679}, "sites": [["Mg", "2q", 0, 0, 0.0955], ["Mg", "2q", 0, 0, 0.2877], ["In", "1f", 0.5, 0.5, 0], ["In", "2t", 0.5, 0.5, 0.1921], ["In", "2t", 0.5, 0.5, 0.3842], ["Bi", "1c", 0, 0, 0.5]], "relaxed_in": "r²SCAN", "before_relaxation": {"source": "a calculated one from the Alexandria database", "space_group": "Pmmm", "cell": {"a": 3.327, "b": 4.379, "c": 17.219}, "sites": [["Mg", "2q", 0, 0, 0.0963], ["Mg", "2q", 0, 0, 0.29], ["In", "1f", 0.5, 0.5, 0], ["In", "2t", 0.5, 0.5, 0.1933], ["In", "2t", 0.5, 0.5, 0.3854], ["Bi", "1c", 0, 0, 0.5]]}}, "notes_on_the_results": {"notes": ["In a separate calculation of its elastic constants at 0 K, a strain lowered the structure's energy, so it came out mechanically unstable. These values are for it undistorted.", "No moments survive from a start with parallel spins."]}, "run_times": {"relaxation_and_ground_state": ["The learned potential PET-MAD, first guess at the structure, which DFT may not use (10 atoms): 9 s on 4 vCPUs (AMD EPYC).", "r²SCAN single point, 3 runs (10 atoms): from 12 s (168 k-points, light settings) to 22 s (168 k-points, spin-polarised, light settings) on 4 vCPUs (AMD EPYC), summing to 50 s.", "r²SCAN relaxation, 2 runs (10 atoms): 18 s (168 k-points, 10 steps) and 20 s (352 k-points, 8 steps) on 16 vCPUs (AMD EPYC).", "r²SCAN single point with band energies (10 atoms, 196 k-points, bands at 198 k-points): 15 s on 16 vCPUs (Intel Xeon).", "r²SCAN single point with density of states (10 atoms, 98 k-points, 784-point k-mesh for the density of states): 14 s on 16 vCPUs (AMD EPYC).", "r²SCAN+SOC single point with density of states (10 atoms, 98 k-points, 784-point k-mesh for the density of states): 33 s on 16 vCPUs (AMD EPYC).", "Together these used 31 vCPU-minutes."]}}